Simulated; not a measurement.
{"guest": "In", "face": "RuAl(100)", "about": "In in place of Al, from the face inwards. That bears on whether it gathers at the face of a growing film of RuAl, or is buried in it. The face was cut from the crystal with a = 2.99 Å, with Al outermost.", "method": "Plane-wave PAW DFT in VASP 6.6.1, with its usual datasets at 450 eV. rev-vdW-DF2 made the structures, from the proposals of the learned potential PET-MAD. RPBE, BEEF-vdW and r²SCAN+rVV10 are single points on those, with all lengths scaled to each one's own lattice. The face is an ideal one, in a small cell with no other defect, and energies are electronic unless they say otherwise. The slab is Al40Ru32, 11.8 Å thick with its lowest 24 atoms held, in a cell of 0.72 nm² by 25.5 Å. Its k-mesh is 3×3 for structures and 4×4 shifted for energies, which are extrapolated from a Gaussian smearing of 0.2 eV, and have a dipole correction. The slab's runs have no spin, and each state was tested for a magnet from one start in rev-vdW-DF2. Against rev-vdW-DF2's, lengths are +1.0% in RPBE, +0.6% in BEEF-vdW, -0.4% in r²SCAN+rVV10. The guest is counted from InH3 less 3/2 H2, in the gas, and the atom that it replaces from solid Al, which needn't be in equilibrium with this compound.", "search": "One Al atom was replaced in each of 3 of its planes. At each site, PET-MAD relaxed 32 starts up to 1.5 Å off the site, and DFT the lowest one or two that stayed within 2.4 Å of it and left the other atoms on theirs. Any structure in which whole planes of the film had slid was set aside, even if lower, since these values are for the unfaulted film. The guest may be lower between the atoms, on top of the face, or where a neighbour has filled the site, none of which is sought here, and nor is any barrier.", "known_errors": ["Our check against measurements, mostly quoted ones, had only lone atoms in pure metals, with no halogen and only two on a lattice site. It added the interstitials' zero-point energies. For the deepest H's energy against the enthalpy of solution in the bulk, in 14 cases (H), rev-vdW-DF2 was off by a mean 0.11 eV (24% of their mean size), and by 21% in the changes between them, which met our mark. The first figure is 42% in RPBE, 52% in BEEF-vdW and 23% in r²SCAN+rVV10. For the face's state against the deepest, beside the enthalpy of segregation, in 15 cases (C, S, Si and H), rev-vdW-DF2 was off by a mean 0.29 eV (23% of their mean size), and by 56% in the changes between them, which missed our mark. The first figure is 25% in RPBE, 25% in BEEF-vdW and 30% in r²SCAN+rVV10. Those on a lattice site were off by 0.70 eV (50%) and 0.75 eV (79%), against measurements that we had marked beforehand as weak.", "In random samples, the differences between a case's states and tops moved by a mean 0.01 eV (1% of their mean size) and at most 0.10 eV, in 174 cases, with two more k-points each way in rev-vdW-DF2. Lone atoms' formation energies then moved by a mean 0.01 eV (1% of their mean size) and at most 0.14 eV, in 171 cases. The Bader charges' grid wasn't tested.", "Our DFT code, a second code with its own datasets, differed on the energies between states and tops by a mean 0.02 eV (1% of their mean size) and at most 0.14 eV, in 122 cases, and in r²SCAN+rVV10 by a mean 0.02 eV (1% of their mean size) and at most 0.15 eV, in 122 cases. It didn't repeat the formation energies.", "On lattice sites, a larger slab moved those differences in rev-vdW-DF2 by a mean 0.11 eV (13% of their mean size) and at most 0.53 eV, in 18 cases, and the formation energies by a mean 0.09 eV (5% of their mean size) and at most 0.59 eV, in 20 cases.", "Between the atoms, a larger slab moved those differences in rev-vdW-DF2 by a mean 0.08 eV (4% of their mean size) and at most 0.37 eV, in 9 cases, and the formation energies by a mean 0.05 eV (4% of their mean size) and at most 0.20 eV, in 9 cases.", "With three times the starts, on the same potential, 1 of 119 states and 1 of 15 tops were new or over 0.05 eV lower."], "sites": [{"site_under_the_outermost_atoms_Å": 0.0, "the_guest_lies": "in the site", "formation_energy_eV": {"rev-vdW-DF2": -1.32, "RPBE": -0.92, "BEEF-vdW": -1.27, "r²SCAN+rVV10": -1.23, "range": "0.40 eV, 34% of their mean size", "signs": "agree"}, "energy_over_that_at_5.8_Å_eV": {"rev-vdW-DF2": -1.29, "RPBE": -1.35, "BEEF-vdW": -1.41, "r²SCAN+rVV10": -1.28, "range": "0.13 eV, 10% of their mean size", "signs": "agree"}, "in_rev-vdW-DF2": {"move_off_the_site_Å": 0.48, "height_over_the_clean_face's_outermost_atoms_Å": 0.48, "nearest_neighbours_Å": {"Ru": [2.74, 2.74, 2.74, 2.74], "Al": [3.04, 3.05, 3.05, 3.05, 3.29]}, "bader_charge_e": 0.17, "largest_move_of_a_film_atom_Å": 0.02, "it_and_its_neighbours_Å": "In 0.00 0.00 0.48; Ru 2.11 0.00 -1.27; Ru -2.11 0.00 -1.27; Ru 0.00 2.11 -1.27; Ru 0.00 -2.11 -1.27; Al -2.13 2.12 -0.01; Al 2.13 2.13 0.00; Al -2.13 -2.13 0.00; Al 2.13 -2.13 0.00; Al 0.00 0.00 -2.80"}}, {"site_under_the_outermost_atoms_Å": 2.8, "the_guest_lies": "in the site", "formation_energy_eV": {"rev-vdW-DF2": -0.13, "RPBE": 0.34, "BEEF-vdW": 0.04, "r²SCAN+rVV10": -0.05, "range": "0.47 eV, 336% of their mean size", "signs": "differ"}, "energy_over_that_at_5.8_Å_eV": {"rev-vdW-DF2": -0.1, "RPBE": -0.1, "BEEF-vdW": -0.1, "r²SCAN+rVV10": -0.1, "range": "0.00 eV, of values near zero", "signs": "agree"}, "in_rev-vdW-DF2": {"move_off_the_site_Å": 0.04, "height_over_the_clean_face's_outermost_atoms_Å": -2.77, "nearest_neighbours_Å": {"Ru": [2.65, 2.66, 2.66, 2.66, 2.69, 2.69, 2.69, 2.69], "Al": [2.88, 3.01, 3.01, 3.01, 3.01, 3.03]}, "bader_charge_e": 0.44, "largest_move_of_a_film_atom_Å": 0.12, "it_and_its_neighbours_Å": "In 0.00 0.00 -2.77; Ru 2.16 0.00 -4.31; Ru 0.00 -2.16 -4.31; Ru 0.00 2.16 -4.31; Ru -2.16 0.00 -4.31; Ru -2.14 0.00 -1.14; Ru 0.00 2.14 -1.14; Ru 0.00 -2.14 -1.14; Ru 2.14 0.00 -1.14; Al 0.00 0.00 0.11; Al -2.13 2.13 -2.78; Al 2.13 2.13 -2.78; Al 2.13 -2.13 -2.78; Al -2.13 -2.13 -2.78; Al 0.00 0.00 -5.80"}}, {"site_under_the_outermost_atoms_Å": 5.8, "the_guest_lies": "in the site", "formation_energy_eV": {"rev-vdW-DF2": -0.02, "RPBE": 0.44, "BEEF-vdW": 0.14, "r²SCAN+rVV10": 0.05, "range": "0.46 eV, 283% of their mean size", "signs": "too near zero to tell"}, "in_rev-vdW-DF2": {"move_off_the_site_Å": 0.03, "height_over_the_clean_face's_outermost_atoms_Å": -5.76, "nearest_neighbours_Å": {"Ru": [2.66, 2.66, 2.66, 2.66, 2.66, 2.66, 2.66, 2.66], "Al": [3.01, 3.01, 3.01, 3.01, 3.01, 3.02]}, "bader_charge_e": 0.46, "largest_move_of_a_film_atom_Å": 0.1, "it_and_its_neighbours_Å": "In 0.00 0.00 -5.76; Ru 0.00 2.17 -7.30; Ru -2.17 0.00 -7.30; Ru 0.00 -2.17 -7.30; Ru 2.17 0.00 -7.30; Ru 0.00 -2.17 -4.22; Ru 2.17 0.00 -4.22; Ru -2.17 0.00 -4.22; Ru 0.00 2.17 -4.22; Al 0.00 0.00 -2.75; Al -2.13 2.13 -5.76; Al -2.13 -2.13 -5.76; Al 2.13 2.13 -5.76; Al 2.13 -2.13 -5.76; Al 0.00 0.00 -8.78"}}], "run_times": ["rev-vdW-DF2 single points on a crystal at several volumes in VASP, 2 runs (1 to 2 atoms): 364 to 379 s each on 16 vCPUs (AMD EPYC).", "RPBE single points on a crystal at several volumes in VASP, 2 runs (1 to 2 atoms): 19 to 29 s each on 16 vCPUs (AMD EPYC).", "BEEF-vdW single points on a crystal at several volumes in VASP, 2 runs (1 to 2 atoms): 347 to 378 s each on 16 vCPUs (AMD EPYC).", "r²SCAN+rVV10 single points on a crystal at several volumes in VASP, 2 runs (1 to 2 atoms): 96 to 100 s each on 16 vCPUs (AMD EPYC).", "a search with the learned potential PET-MAD, 4 runs (72 atoms): 42 to 65 s each on 16 vCPUs (AMD EPYC).", "rev-vdW-DF2 relaxation of a slab in VASP, with the learned potential PET-MAD choosing the steps, 5 runs (72 atoms): 786 to 1,344 s each on 16 vCPUs (AMD EPYC, Intel Xeon).", "rev-vdW-DF2 single point on a slab in VASP, with Bader's charges by critic2, 4 runs (72 atoms): 611 to 901 s each on 16 vCPUs (AMD EPYC).", "RPBE, BEEF-vdW and r²SCAN+rVV10 single points on a slab in VASP, 4 runs (72 atoms): 2,734 to 4,650 s each on 16 vCPUs (AMD EPYC, Intel Xeon).", "rev-vdW-DF2 test for spin in VASP, 4 runs (72 atoms): 1,874 to 2,245 s each on 16 vCPUs (AMD EPYC, Intel Xeon).", "rev-vdW-DF2 relaxation of a molecule, and its single points in four functionals, in VASP, 2 runs (2 to 4 atoms): 132 to 344 s each on 16 vCPUs (AMD EPYC)."]}